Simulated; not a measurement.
{"formula": "TaVO4", "space_group": "Cmmm", "property": "lattice thermal conductivity", "of": {"temperature_K": 300}, "method": {"name": "harmonic phonons by finite displacements in r²SCAN+U", "program": "Our DFT code for the forces and phonopy 4.13 for the interpolation, with our own scripts for the force constants and sums", "known_error": "In our tests of r²SCAN, 11 of 136 crystals with a measured structure had an imaginary mode, and in 7 crystals whose lowest mode was at 20i to 73i cm⁻¹, VASP's lay within 9 cm⁻¹ of it."}, "notes": ["Its magnetic state has less symmetry than its space group, as has any distortion that comes with it, which can split modes, and where it makes two kinds of one named point, the softer is listed.", "Wavevectors q are in the reciprocal axes of the conventional cell.", "The values leave out spin–orbit coupling.", "The remaining notes are on the crystal's structure and ground state.", "In our tests on oxides, the gap in r²SCAN with a U missed measured ones by 0.5 eV on average, and was about as often too wide as too narrow.", "r²SCAN+U can choose the wrong magnetic order, or give one to a crystal that really has none.", "With a U, an order of the d orbitals can distort a crystal far more than it really does."], "caution": "Some of these results are doubtful; see the notes after them.", "values": {"conductivity_W_per_m_K": null}, "structure": {"cell": {"a": 6.534, "b": 6.668, "c": 3.062}, "sites": [["Ta", "2a", 0, 0, 0], ["V", "2c", 0.5, 0, 0.5], ["O", "4g", 0.3003, 0, 0], ["O", "4j", 0, 0.193, 0.5]], "relaxed_in": "r²SCAN+U (U = 1 eV on V)", "starting_structure": "a calculated one from the Materials Project"}, "ground_state": {"method": "r²SCAN+U", "program": "our DFT code", "energy_above_hull_meV_per_atom": 39, "magnetic_order": "antiferromagnetic"}, "notes_on_the_results": {"notes": ["No conductivity was calculated, since the Boltzmann equation needs every phonon to be real.", "There are imaginary modes at 1 of the 12 wavevectors that were calculated. The lowest calculated mode is 33i cm⁻¹ at q = (1, 0, 1/2). It has 90% of its kinetic energy on Ta, and moves the atoms mostly along b. Ta moves furthest. So the crystal would distort at 0 K, unless zero-point motion prevents it. Heat can make such a structure stable, which harmonic phonons can't show.", "Its d or f orbitals are ordered, and how its modes split depends on which of their states the search found.", "The remaining notes are on the crystal's structure and ground state.", "The crystal's relaxation began in space group C2/m with 24 atoms in the primitive cell, and ended within 0.03 Å of the higher symmetry of space group Cmmm.", "The crystal lies 39 meV per atom above another structure of this formula, one from the Materials Project in space group I4_1md."]}, "run_times": {"this_property": ["Our DFT code, r²SCAN+U single point, 133 runs (spin-polarised): from 39 s (48 atoms, 54 k-points) to 13 min (96 atoms, 3×3×3 k-mesh) on 16 vCPUs, summing to 8.7 h.", "Our DFT code, PBEsol+U single point, 4 runs (48 atoms, spin-polarised): from 13 s (16 k-points) to 2.2 min (96 k-points) on 16 vCPUs (Intel Xeon), summing to 4.2 min.", "Our DFT code, PBEsol+U single point (12 atoms, 270 k-points, spin-polarised): 35 s on 4 vCPUs (Intel Xeon).", "Our DFT code, PBEsol+U search for the lowest filling of the orbitals (48 atoms, 8 k-points, spin-polarised, light settings): 7.4 min on 16 vCPUs (Intel Xeon).", "Our DFT code, PBEsol+U relaxation (48 atoms, 48 k-points, spin-polarised, 5 steps): 66 s on 16 vCPUs (Intel Xeon).", "Our DFT code, PBEsol+U single point with band energies, 2 runs (12 atoms, 270 k-points, spin-polarised): 7 s (bands at 32 k-points) and 10 s (bands at 223 k-points) on 16 vCPUs (Intel Xeon).", "Our DFT code, PBEsol+U DFPT permittivity and Born charges with their ground state (12 atoms, 160 k-points, further k-points of its own for the field's response, spin-polarised): 52 s on 16 vCPUs (Intel Xeon).", "phonopy, phonon spectrum and thermal properties from given force constants (6 atoms): 3 s on 4 vCPUs (Intel Xeon).", "phonopy, phonon density of states from given force constants (6 atoms): 2 s on 4 vCPUs (Intel Xeon).", "Together these used 143 vCPU-hours."]}}